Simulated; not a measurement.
{"material": "amorphous TiO₂ on monolayer MoS₂", "family": "amorphous insulators on monolayer channels", "design": {"channel": "MoS2", "host": "Ti", "guest": null, "share": 0.2, "nitrogen": 0}, "what": "one periodic stack of amorphous TiO₂ and monolayer MoS₂, with two interfaces", "formula": "Mo12Ti38H8O80S24", "method": "A stack is periodic, with one perfect trigonal prismatic sheet of 12 formula units between the two faces of a film of the insulator. The film was melted and quenched alone by the learned potential PET-MAD, with every mass set to 25 u, and four hydrogens on each face, which extra anions balance (two H₂O in an oxide). Restraints kept it within 21 Å, the anions apart, and each hydrogen on an anion near its face. That potential, with D3's dispersion, laid the sheet on the film and set the stack's height. Then r²SCAN+rVV10 relaxed its atoms for up to about eight steps at Γ, and r²SCAN at one other k-point lined up the sheet and the film's middle by the potentials at their atoms. The insulator's edges are medians over 6 cells of the glass alone, which PET-MAD quenched and r²SCAN relaxed. They are from PBE0 with 1/ε∞ of exact exchange, in one snapshot of PET-MAD's zero-point and 300 K vibrations. The sheet is cut from the 2H crystal, as r²SCAN+rVV10 relaxes that. Its edges are the free sheet's in HSE06, each moved as spin–orbit coupling moves r²SCAN's. The code is our DFT code, but for the crystal, the spin–orbit shifts and the glass's ε∞, which are VASP's.", "check_against_measurements": {"summary": "This method failed its check, against 20 barriers for holes by photoemission on MoS₂ and WS₂ of one or more layers. A change of insulator was 1.31 eV off (root mean square), where 0.5 was allowed and predicting no change gives 1.28. The values were 1.0 eV off, and the worst, one each of TiO₂ and ZnO, 2.5 eV. Three changes of channel on silica were 0.95 eV off, against 0.57. Six conduction edges by internal photoemission were from 0.4 eV too low to 1.4 eV too high. These figures are from before hydrogen was tethered to the anions in the melt. The channel's gap, which the barrier for electrons subtracts, is unchecked, as are the density, the permittivity and the bonds.", "properties": {}}, "caveats": ["The barriers rest on the dipoles of the film's faces, which the potential and the assumed amount of hydrogen set, and the standard errors leave that out. The potential feels no long-range field, and nothing keeps a film unpolarised. So a stack's barriers are for the film's middle, between faces whose own can differ by 2 eV. An insulator that is grown on a sheet may meet it quite differently, and its screening of the sheet's gap isn't included.", "A stack has a gap if r²SCAN gives it over 0.3 eV at its one k-point. The others are averaged in, and the mean is unsound if they are the majority.", "By our own rule, a cell is partly crystallised if its cations' strongest Bragg peak is over half a perfect crystal's. Glassy ones have 0.15 to 0.4 of it, and some lie between.", "The hybrid's gaps of these glasses can miss those of real films by about 2 eV either way. Silica's is 9.9 eV against a measured 8.9 (Afanas'ev and Stesmans, 2000).", "The quick quench leaves defects in some films, such as molecules of water, or silicon with under four anions."], "against_photoemission": "In this design's mean, the barrier for holes is within 0.1 eV of one group's measured value. In this design's estimate for four sheets, against channels of more than one layer, the barrier for holes is 2.46 eV above one group's measured value. Those two groups' measurements conflict by about 2.5 eV, once the calculated change with thickness is allowed for.", "this_stack": {"electron_barrier_ev": 0.685, "hole_barrier_ev": 1.888, "r2scan_gap_at_one_k_point_ev": 1.932}, "mean_of_all_stacks": {"electron_barrier_ev": 0.47, "hole_barrier_ev": 2.103, "percent_with_a_gap": 100.0}, "partly_crystallised": false, "strongest_bragg_peak_of_the_cations": 0.252, "closest_pair_across_without_hydrogen": {"atoms": "S–O", "angstrom": 2.88}, "hydrogens_on_no_anion": 0, "oxygens_with_two_or_more_hydrogens": 1, "quench_ps": 14.1, "structure_from_learned_potential": {"lattice_angstrom": [[11.0, 0.0, 0.0], [-5.5, 9.526, 0.0], [0.0, 0.0, 22.627]], "sites_fractional": [["Mo", 0.1701, 0.6804, 0.0579], ["S", 0.8374, 0.3478, 0.9896], ["S", 0.8356, 0.3478, 0.1271], ["Mo", 0.3373, 0.0147, 0.0579], ["S", 0.0031, 0.6808, 0.9892], ["S", 0.0031, 0.6815, 0.1266], ["Mo", 0.1697, 0.1825, 0.0587], ["S", 0.837, 0.8493, 0.989], ["S", 0.8372, 0.85, 0.1258], ["Mo", 0.3372, 0.515, 0.0586], ["S", 0.0014, 0.1827, 0.9915], ["S", 0.0027, 0.1818, 0.1277], ["Mo", 0.505, 0.8484, 0.0573], ["S", 0.17, 0.5133, 0.9898], ["S", 0.1707, 0.5153, 0.1274], ["Mo", 0.5032, 0.348, 0.0582], ["S", 0.1701, 0.0149, 0.9898], ["S", 0.1693, 0.0151, 0.1263], ["Mo", 0.67, 0.6815, 0.0578], ["S", 0.3374, 0.3491, 0.9902], ["S", 0.3373, 0.3488, 0.1273], ["Mo", 0.8357, 0.0156, 0.0582], ["S", 0.503, 0.6805, 0.9891], ["S", 0.5043, 0.6825, 0.1268], ["Mo", 0.67, 0.1808, 0.0579], ["S", 0.3369, 0.848, 0.9893], ["S", 0.3386, 0.8475, 0.1256], ["Mo", 0.8361, 0.514, 0.058], ["S", 0.5035, 0.1816, 0.9893], ["S", 0.5033, 0.1813, 0.1267], ["Mo", 0.0029, 0.8479, 0.0577], ["S", 0.6697, 0.5142, 0.9892], ["S", 0.6692, 0.5143, 0.1266], ["Mo", 0.0031, 0.3485, 0.0591], ["S", 0.6706, 0.0155, 0.9887], ["S", 0.6694, 0.0149, 0.1266], ["Ti", 0.2494, 0.37, 0.6502], ["O", 0.886, 0.7417, 0.7244], ["O", 0.1578, 0.526, 0.4246], ["Ti", 0.1416, 0.2412, 0.3406], ["Ti", 0.6358, 0.2505, 0.7332], ["O", 0.6346, 0.6918, 0.5241], ["O", 0.6542, 0.9815, 0.3966], ["O", 0.5338, 0.5377, 0.2968], ["O", 0.5528, 0.2862, 0.3414], ["O", 0.1458, 0.1882, 0.8861], ["O", 0.4266, 0.9861, 0.3304], ["Ti", 0.7964, 0.5507, 0.6947], ["O", 0.2979, 0.3647, 0.4917], ["O", 0.3267, 0.0279, 0.8267], ["O", 0.3693, 0.5719, 0.6352], ["Ti", 0.9086, 0.6192, 0.3733], ["O", 0.5183, 0.003, 0.5135], ["O", 0.6749, 0.6334, 0.6608], ["O", 0.3296, 0.7557, 0.8467], ["O", 0.9827, 0.2631, 0.3638], ["O", 0.5061, 0.9495, 0.6375], ["Ti", 0.7039, 0.3263, 0.5215], ["O", 0.0393, 0.6847, 0.3132], ["O", 0.5724, 0.7887, 0.7109], ["Ti", 0.9997, 0.9137, 0.4006], ["Ti", 0.6645, 0.9599, 0.6663], ["O", 0.229, 0.7463, 0.6372], ["O", 0.3007, 0.2892, 0.8013], ["O", 0.7971, 0.5168, 0.5222], ["O", 0.6694, 0.5401, 0.7625], ["O", 0.1901, 0.9608, 0.3572], ["Ti", 0.2095, 0.594, 0.607], ["O", 0.8879, 0.8525, 0.3388], ["Ti", 0.474, 0.3111, 0.6199], ["O", 0.4228, 0.3987, 0.6919], ["Ti", 0.9644, 0.3521, 0.4226], ["O", 0.0871, 0.1184, 0.4107], ["Ti", 0.6994, 0.7252, 0.7501], ["Ti", 0.1447, 0.1973, 0.4867], ["O", 0.837, 0.4225, 0.7342], ["Ti", 0.0979, 0.2489, 0.8051], ["Ti", 0.669, 0.0524, 0.4706], ["Ti", 0.4694, 0.4313, 0.7693], ["O", 0.0081, 0.2728, 0.4861], ["Ti", 0.7005, 0.6989, 0.3061], ["O", 0.2215, 0.8894, 0.236], ["O", 0.5069, 0.4651, 0.5753], ["O", 0.3257, 0.2665, 0.3602], ["O", 0.4296, 0.1246, 0.6966], ["O", 0.5928, 0.8077, 0.3017], ["Ti", 0.3602, 0.025, 0.5159], ["O", 0.8087, 0.9655, 0.733], ["O", 0.2451, 0.8494, 0.4909], ["Ti", 0.8065, 0.8676, 0.5308], ["O", 0.2136, 0.0781, 0.5074], ["O", 0.5239, 0.2335, 0.557], ["O", 0.8618, 0.1158, 0.6383], ["Ti", 0.938, 0.2216, 0.5671], ["O", 0.4463, 0.5538, 0.4078], ["O", 0.9945, 0.7503, 0.4292], ["O", 0.0878, 0.5967, 0.5393], ["O", 0.8152, 0.294, 0.5684], ["O", 0.6715, 0.1077, 0.7195], ["O", 0.5625, 0.4195, 0.4504], ["O", 0.0379, 0.9985, 0.6574], ["Ti", 0.4949, 0.8753, 0.3567], ["O", 0.3425, 0.6587, 0.538], ["Ti", 0.4705, 0.7758, 0.7858], ["O", 0.1131, 0.3585, 0.5927], ["O", 0.4975, 0.6146, 0.7906], ["O", 0.9606, 0.8289, 0.5588], ["O", 0.7048, 0.2143, 0.8156], ["O", 0.8049, 0.8053, 0.8158], ["O", 0.3742, 0.8447, 0.7415], ["O", 0.1928, 0.9196, 0.733], ["Ti", 0.7787, 0.0913, 0.7972], ["O", 0.8639, 0.8864, 0.4573], ["Ti", 0.0343, 0.4584, 0.7481], ["O", 0.5125, 0.28, 0.7807], ["O", 0.0847, 0.1328, 0.2761], ["O", 0.4222, 0.1177, 0.4405], ["Ti", 0.2155, 0.8169, 0.7965], ["O", 0.7801, 0.0294, 0.5217], ["Ti", 0.3864, 0.1263, 0.3672], ["O", 0.6159, 0.9155, 0.8195], ["Ti", 0.309, 0.1169, 0.7687], ["O", 0.1516, 0.264, 0.7106], ["O", 0.9413, 0.232, 0.751], ["O", 0.7261, 0.5858, 0.3624], ["Ti", 0.9809, 0.8645, 0.7862], ["O", 0.3933, 0.7646, 0.4205], ["O", 0.2744, 0.2279, 0.6125], ["Ti", 0.1244, 0.0151, 0.5883], ["O", 0.0681, 0.8155, 0.8388], ["O", 0.1381, 0.4262, 0.808], ["Ti", 0.9542, 0.6514, 0.5569], ["O", 0.893, 0.463, 0.3984], ["Ti", 0.9715, 0.0968, 0.6966], ["O", 0.6932, 0.853, 0.6074], ["O", 0.9136, 0.1356, 0.8494], ["O", 0.9174, 0.599, 0.6313], ["O", 0.077, 0.0589, 0.7762], ["O", 0.0981, 0.6374, 0.771], ["O", 0.3157, 0.7185, 0.3168], ["Ti", 0.565, 0.6544, 0.6105], ["O", 0.7517, 0.2452, 0.458], ["Ti", 0.3024, 0.5757, 0.3703], ["O", 0.7863, 0.6973, 0.2386], ["Ti", 0.4861, 0.5043, 0.4853], ["O", 0.0202, 0.096, 0.5518], ["Ti", 0.2501, 0.6876, 0.4825], ["O", 0.2768, 0.985, 0.5974], ["Ti", 0.5228, 0.4265, 0.3619], ["Ti", 0.3465, 0.9284, 0.6708], ["O", 0.23, 0.4291, 0.3215], ["O", 0.1278, 0.4878, 0.6812], ["Ti", 0.2163, 0.8303, 0.3105], ["O", 0.6419, 0.3679, 0.6656], ["H", 0.298, 0.9784, 0.2233], ["H", 0.5238, 0.7567, 0.2712], ["H", 0.016, 0.0338, 0.2795], ["H", 0.8876, 0.7505, 0.238], ["H", 0.0585, 0.109, 0.8995], ["H", 0.2155, 0.1599, 0.8809], ["H", 0.3679, 0.8042, 0.8836], ["H", 0.7061, 0.2603, 0.8519]]}, "structure_after_r2scan": {"lattice_angstrom": [[11.0, 0.0, 0.0], [-5.5, 9.526, 0.0], [0.0, 0.0, 22.627]], "sites_fractional": [["Mo", 0.1777, 0.7069, 0.0595], ["S", 0.8446, 0.3738, 0.9906], ["S", 0.8431, 0.3738, 0.1289], ["Mo", 0.3455, 0.0399, 0.0593], ["S", 0.0107, 0.7068, 0.9905], ["S", 0.0104, 0.7061, 0.1286], ["Mo", 0.1775, 0.2078, 0.0599], ["S", 0.8454, 0.8747, 0.9902], ["S", 0.8439, 0.8742, 0.1281], ["Mo", 0.3443, 0.5404, 0.0596], ["S", 0.0099, 0.2092, 0.9923], ["S", 0.0107, 0.2074, 0.1294], ["Mo", 0.5123, 0.8735, 0.0585], ["S", 0.1771, 0.5399, 0.9907], ["S", 0.1785, 0.5415, 0.1291], ["Mo", 0.5103, 0.3732, 0.059], ["S", 0.1781, 0.0394, 0.9917], ["S", 0.1783, 0.0411, 0.1281], ["Mo", 0.678, 0.7067, 0.059], ["S", 0.3434, 0.3736, 0.9904], ["S", 0.3447, 0.374, 0.1287], ["Mo", 0.8443, 0.0409, 0.0597], ["S", 0.511, 0.7058, 0.9899], ["S", 0.5121, 0.7074, 0.1282], ["Mo", 0.6776, 0.2069, 0.0594], ["S", 0.3444, 0.8728, 0.9898], ["S", 0.3472, 0.8731, 0.1273], ["Mo", 0.8436, 0.5401, 0.0594], ["S", 0.5113, 0.2067, 0.9901], ["S", 0.5109, 0.207, 0.1284], ["Mo", 0.0107, 0.873, 0.0598], ["S", 0.6774, 0.5399, 0.9898], ["S", 0.6758, 0.5389, 0.1278], ["Mo", 0.0108, 0.3748, 0.0605], ["S", 0.679, 0.0413, 0.9899], ["S", 0.6771, 0.0399, 0.1284], ["Ti", 0.2442, 0.3657, 0.6525], ["O", 0.8816, 0.7283, 0.7217], ["O", 0.1585, 0.5226, 0.4238], ["Ti", 0.1413, 0.2379, 0.3404], ["Ti", 0.6299, 0.2378, 0.7329], ["O", 0.6364, 0.6881, 0.5229], ["O", 0.6548, 0.9758, 0.3958], ["O", 0.5367, 0.5367, 0.2947], ["O", 0.5529, 0.2841, 0.3403], ["O", 0.1386, 0.1773, 0.8872], ["O", 0.4261, 0.9838, 0.3307], ["Ti", 0.7921, 0.5365, 0.6934], ["O", 0.2958, 0.3604, 0.4886], ["O", 0.3248, 0.0126, 0.8272], ["O", 0.3664, 0.5647, 0.6341], ["Ti", 0.9094, 0.6171, 0.3731], ["O", 0.5276, 0.0146, 0.5118], ["O", 0.6698, 0.6199, 0.6587], ["O", 0.3248, 0.7409, 0.8463], ["O", 0.9826, 0.2586, 0.3646], ["O", 0.5018, 0.9356, 0.6369], ["Ti", 0.6998, 0.3126, 0.522], ["O", 0.0417, 0.6825, 0.3142], ["O", 0.5701, 0.777, 0.7101], ["Ti", 0.0019, 0.9112, 0.4012], ["Ti", 0.6642, 0.9506, 0.6666], ["O", 0.2204, 0.7338, 0.6367], ["O", 0.2956, 0.274, 0.802], ["O", 0.7927, 0.503, 0.52], ["O", 0.6644, 0.526, 0.7604], ["O", 0.1915, 0.9589, 0.3573], ["Ti", 0.206, 0.5846, 0.605], ["O", 0.8898, 0.8496, 0.3396], ["Ti", 0.4692, 0.3101, 0.618], ["O", 0.4176, 0.3917, 0.6925], ["Ti", 0.9661, 0.3503, 0.423], ["O", 0.0907, 0.1174, 0.411], ["Ti", 0.6965, 0.7115, 0.7491], ["Ti", 0.143, 0.1931, 0.4874], ["O", 0.8335, 0.4101, 0.7319], ["Ti", 0.0942, 0.2374, 0.8059], ["Ti", 0.6755, 0.0505, 0.4691], ["Ti", 0.4648, 0.4192, 0.7702], ["O", 0.0042, 0.264, 0.4859], ["Ti", 0.7038, 0.6972, 0.3045], ["O", 0.215, 0.8902, 0.2359], ["O", 0.5023, 0.4608, 0.5726], ["O", 0.3265, 0.2652, 0.3591], ["O", 0.4243, 0.1065, 0.7004], ["O", 0.5938, 0.8046, 0.3012], ["Ti", 0.3625, 0.0268, 0.5161], ["O", 0.804, 0.9575, 0.733], ["O", 0.2526, 0.8486, 0.4921], ["Ti", 0.8083, 0.863, 0.5314], ["O", 0.2116, 0.0716, 0.508], ["O", 0.5174, 0.2283, 0.5567], ["O", 0.8617, 0.1065, 0.6388], ["Ti", 0.9348, 0.2117, 0.568], ["O", 0.4455, 0.5534, 0.4054], ["O", 0.996, 0.7469, 0.4298], ["O", 0.0856, 0.5895, 0.5373], ["O", 0.8093, 0.2815, 0.57], ["O", 0.6678, 0.0965, 0.7182], ["O", 0.5602, 0.4199, 0.4478], ["O", 0.0389, 0.9908, 0.6581], ["Ti", 0.4948, 0.8725, 0.3555], ["O", 0.3413, 0.6516, 0.537], ["Ti", 0.4668, 0.7638, 0.7854], ["O", 0.1106, 0.3505, 0.5912], ["O", 0.4952, 0.6029, 0.7901], ["O", 0.9587, 0.8192, 0.5591], ["O", 0.7007, 0.2053, 0.8141], ["O", 0.8027, 0.7931, 0.8133], ["O", 0.3681, 0.83, 0.7411], ["O", 0.1841, 0.9051, 0.7349], ["Ti", 0.7744, 0.0808, 0.797], ["O", 0.8678, 0.8865, 0.4577], ["Ti", 0.0312, 0.4462, 0.7475], ["O", 0.5081, 0.2689, 0.7814], ["O", 0.084, 0.1248, 0.2769], ["O", 0.421, 0.1192, 0.4406], ["Ti", 0.2107, 0.8036, 0.7974], ["O", 0.7784, 0.0225, 0.5231], ["Ti", 0.3877, 0.126, 0.3668], ["O", 0.6112, 0.9052, 0.8185], ["Ti", 0.3065, 0.1037, 0.77], ["O", 0.1493, 0.2535, 0.7123], ["O", 0.9374, 0.2215, 0.7511], ["O", 0.7266, 0.5842, 0.3614], ["Ti", 0.9808, 0.8519, 0.7837], ["O", 0.3935, 0.7625, 0.4198], ["O", 0.271, 0.2249, 0.6119], ["Ti", 0.1221, 0.0056, 0.5883], ["O", 0.062, 0.8009, 0.8386], ["O", 0.1356, 0.4157, 0.8068], ["Ti", 0.9494, 0.64, 0.5551], ["O", 0.8938, 0.4602, 0.3975], ["Ti", 0.9706, 0.0872, 0.698], ["O", 0.6951, 0.8454, 0.6078], ["O", 0.9088, 0.1234, 0.849], ["O", 0.9108, 0.5823, 0.6288], ["O", 0.0691, 0.0464, 0.7761], ["O", 0.0924, 0.624, 0.7693], ["O", 0.3166, 0.7173, 0.3156], ["Ti", 0.5631, 0.6479, 0.6097], ["O", 0.7555, 0.2429, 0.4569], ["Ti", 0.3013, 0.5741, 0.368], ["O", 0.7948, 0.6991, 0.2382], ["Ti", 0.4847, 0.5048, 0.4828], ["O", 0.0165, 0.0858, 0.5525], ["Ti", 0.2509, 0.6847, 0.4814], ["O", 0.2773, 0.98, 0.5983], ["Ti", 0.523, 0.4251, 0.3602], ["Ti", 0.344, 0.9153, 0.6701], ["O", 0.2299, 0.4251, 0.3205], ["O", 0.1302, 0.4754, 0.6809], ["Ti", 0.2171, 0.8317, 0.3097], ["O", 0.6332, 0.3546, 0.6658], ["H", 0.2626, 0.9869, 0.2231], ["H", 0.5254, 0.7531, 0.2705], ["H", 0.009, 0.028, 0.281], ["H", 0.8963, 0.745, 0.2379], ["H", 0.0507, 0.0978, 0.9002], ["H", 0.2097, 0.1501, 0.8848], ["H", 0.3595, 0.7838, 0.8845], ["H", 0.6942, 0.2472, 0.8504]]}, "definitions": "The barrier for holes is the channel's valence edge less the insulator's, and that for electrons is the insulator's conduction edge less the channel's. By our own rule, the glass's valence edge passes over one filled level for every 20 anions, which in oxides usually puts it 0.2 to 0.7 eV under the highest, and with nitrogen can put it further. Its conduction edge passes over up to as many empty levels that are spread over fewer than ten atoms.", "run_times": ["r²SCAN and HSE06 on the channel in our DFT code, 2 runs (3 to 12 atoms): 8 to 30 s each on 16 vCPUs (AMD EPYC, Intel Xeon).", "melt, quench and vibrations of the glass with PET-MAD, 6 runs (105 atoms): 1,273 to 3,228 s each on 4 vCPUs (AMD EPYC, Intel Xeon).", "r²SCAN relaxation of the glass in our DFT code, 6 runs (105 atoms): 143 to 1,404 s each on 16 vCPUs (AMD EPYC, Intel Xeon).", "levels of the glass in our DFT code, once with HSE06 and twice with dielectric-dependent PBE0, 6 runs (105 atoms): 282 to 732 s each on 16 vCPUs (AMD EPYC).", "melt and quench of the film with PET-MAD, 16 runs (126 atoms): 887 to 2,590 s each on 4 vCPUs (AMD EPYC, Intel Xeon).", "relaxation of the sheet on the film with PET-MAD and D3, 16 runs (162 atoms): 304 to 731 s each on 4 vCPUs (AMD EPYC, Intel Xeon).", "r²SCAN+rVV10 relaxation of the stack in our DFT code, 16 runs (162 atoms): 61 to 125 s each on 16 vCPUs (AMD EPYC, Intel Xeon)."]}